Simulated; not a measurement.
{"formula": "(NH4)4(HTeOF3)(HTeSO5F3)(SO4)", "space_group": "P1", "property": "orbital make-up of the electronic states", "method": {"name": "r²SCAN+rVV10, with Löwdin's projections of the states", "program": "our DFT code", "known_error": "In our tests on 61 crystals, our DFT code and VASP agreed within 0.05 eV on a centre and 1 point on a share nine times in ten, but another choice of orbitals often changes a share by 10 to 60% of itself, and typically moves a centre by 0.1 eV, or by 0.3 for an early metal's d and 0.7 for a metal's p."}, "notes": ["Our DFT code projects the states on free atoms' orbitals, made orthogonal by Löwdin's method, and our own script averages over energy, so counts and shares are approximate.", "A shell's centre is the mean energy of the middle 80% of its filled states, over all its element's atoms, and its marks are the means around their 10% and 90% points. Its count includes its share of the bonds, so a formally empty shell has one too.", "What a shell has below the lowest energy that is counted, as in the 2s bands of N, O and F, is left out, so its count can be short.", "Energies are from the valence-band top, and states are counted down to −12 eV, or −17 for Te 5s. A shell may have gaps between its marks, so its centre is a mean and needn't be a level. Weight in a distant band can pull a mark far out, and the centre too.", "The shares of the highest filled and the lowest empty state are means over any states that are degenerate with them. Those within 0.3 eV can differ, since a flatter band nearby can outweigh that state.", "The rest of the states lies in shells that aren't named, such as most elements' outer s, or in no orbital, as between the atoms.", "These states are calculated without spin–orbit coupling, which would split Te 5p.", "The remaining notes are on the crystal's structure and ground state.", "In a crystal of molecules, the gap in r²SCAN+rVV10 was typically 35 to 45% narrower than by G₀W₀ in our tests.", "With spin–orbit coupling a gap in r²SCAN+rVV10 is usually too narrow, so it needn't be nearer the real one than the gap without."], "structure": {"cell": {"a": 6.918, "b": 7.445, "c": 8.442, "alpha": 78.51, "beta": 89.6, "gamma": 73.55}, "sites": [["N", "1a", 0, 0, 0], ["N", "1a", 0.0538, 0.9603, 0.4811], ["N", "1a", 0.5386, 0.5809, 0.5087], ["N", "1a", 0.6059, 0.5425, 0.0115], ["H", "1a", 0.0036, 0.0617, 0.5496], ["H", "1a", 0.1119, 0.8913, 0.0681], ["H", "1a", 0.078, 0.8241, 0.5486], ["H", "1a", 0.0526, 0.1148, 0.9521], ["H", "1a", 0.1369, 0.4602, 0.9724], ["H", "1a", 0.186, 0.9752, 0.4317], ["H", "1a", 0.4032, 0.574, 0.5564], ["H", "1a", 0.49, 0.6498, 0.9467], ["H", "1a", 0.5189, 0.7105, 0.4314], ["H", "1a", 0.5527, 0.431, 0.0685], ["H", "1a", 0.5905, 0.4674, 0.4527], ["H", "1a", 0.6421, 0.5673, 0.6011], ["H", "1a", 0.6707, 0.5934, 0.0952], ["H", "1a", 0.7112, 0.4995, 0.9295], ["H", "1a", 0.7852, 0.7782, 0.7432], ["H", "1a", 0.9441, -0.0481, 0.9095], ["H", "1a", 0.8855, 0.0399, 0.0762], ["H", "1a", 0.9456, 0.9833, 0.3897], ["Te", "1a", 0.1227, 0.466, 0.2585], ["Te", "1a", 0.4934, 0.0675, 0.7419], ["S", "1a", 0.033, 0.4314, 0.6906], ["S", "1a", 0.5543, 0.1201, 0.3209], ["O", "1a", -0.0082, 0.3098, 0.5862], ["O", "1a", 0.1476, 0.5583, 0.6062], ["O", "1a", 0.1508, 0.309, 0.8412], ["O", "1a", 0.1184, 0.5645, 0.0329], ["O", "1a", 0.427, 0.2765, 0.1879], ["O", "1a", 0.4381, 0.9871, 0.3868], ["O", "1a", 0.5992, 0.2126, 0.4515], ["O", "1a", 0.7394, 0.0252, 0.2515], ["O", "1a", 0.7663, 0.9143, 0.7502], ["O", "1a", 0.8388, 0.5513, 0.7401], ["F", "1a", -0.0028, 0.2805, 0.1959], ["F", "1a", 0.2142, 0.7033, 0.2568], ["F", "1a", 0.4136, 0.824, 0.7423], ["F", "1a", 0.4759, 0.9821, 0.9672], ["F", "1a", 0.6161, 0.2487, 0.8084], ["F", "1a", 0.8458, 0.6253, 0.2564]], "relaxed_in": "r²SCAN+rVV10", "starting_structure": "a calculated one from the Materials Project"}, "values": {"filled_shells": {"N 2p": {"electrons_per_atom": 4.2, "centre_eV": -6.68, "lower_mark_eV": -7.3, "upper_mark_eV": -4.5}, "H 1s": {"electrons_per_atom": 0.4, "centre_eV": -6.91, "lower_mark_eV": -7.8, "upper_mark_eV": -5.6}, "Te 5s": {"electrons_per_atom": 1.6, "centre_eV": -8.05, "lower_mark_eV": -10.6, "upper_mark_eV": -0.6}, "Te 5p": {"electrons_per_atom": 1.7, "centre_eV": -4.75, "lower_mark_eV": -6.7, "upper_mark_eV": -0.9}, "S 3p": {"electrons_per_atom": 1.2, "centre_eV": -5.73, "lower_mark_eV": -7.3, "upper_mark_eV": -3.7}, "O 2p": {"electrons_per_atom": 4.9, "centre_eV": -2.65, "lower_mark_eV": -6.8, "upper_mark_eV": -0.2}, "F 2p": {"electrons_per_atom": 5.6, "centre_eV": -3.34, "lower_mark_eV": -5.7, "upper_mark_eV": -2.0}}, "shares_within_0.3_eV_of_the_valence_band_top_percent": {"O 2p": 86, "F 2p": 5, "Te 5s": 3, "Te 5p": 2, "N 2p": 1, "the rest": 1}, "shares_within_0.3_eV_of_the_conduction_band_bottom_percent": {"Te 5p": 64, "O 2p": 12, "F 2p": 10, "H 1s": 2, "S 3p": 1, "the rest": 12}, "shares_of_the_highest_filled_state_percent": {"O 2p": 80, "F 2p": 8, "Te 5s": 5, "Te 5p": 4, "N 2p": 1, "the rest": 1}, "shares_of_the_lowest_empty_state_percent": {"Te 5p": 63, "O 2p": 11, "F 2p": 10, "H 1s": 2, "S 3p": 1, "N 2p": 1, "the rest": 13}}, "ground_state": {"method": "r²SCAN+rVV10", "program": "our DFT code", "energy_above_hull_meV_per_atom": 0, "magnetic_order": "none"}, "run_times": {"this_property": ["Our DFT code, r²SCAN+rVV10 single point with density of states (42 atoms, 48 k-points, 504-point k-mesh for the density of states): 3.0 min on 16 vCPUs (AMD EPYC)."]}}